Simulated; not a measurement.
{"formula": "Li2AgF6", "space_group": "P4_2/mnm", "property": "Bader charges", "method": {"name": "r²SCAN, with Bader's analysis of the density", "program": "our DFT code", "known_error": "In our tests on over 100 crystals, our DFT code's and VASP's mean charges of an element differed by 0.01 e in the median, and by about 0.3 e at most, in perchlorates, where our DFT code's match a calculation with all the electrons."}, "notes": ["Sites are numbered by element in the order of the structure's list, and are given only where an element's atoms differ by 0.05 e or more.", "A Bader charge is not an oxidation state: in a salt it's usually smaller, and in an alloy it also counts how the atoms share the space.", "Our own script averages the atoms' charges, and gives any maximum of the density on a bond between two like atoms of a non-metal or metalloid to those atoms.", "The remaining notes are on the crystal's structure and ground state.", "r²SCAN can choose the wrong magnetic order, or give one to a crystal that really has none."], "caution": "The crystal's structure or ground state is in some doubt; see the notes after the results.", "values": {"mean_charges_e": {"Li": 0.92, "Ag": 1.81, "F": -0.61}, "charges_of_unlike_sites_e": {"F1": -0.67, "F2": -0.58}, "mean_basin_volumes_Å3": {"Li": 2.9, "Ag": 11.0, "F": 14.0}}, "structure": {"cell": {"a": 4.749, "c": 8.928}, "sites": [["Li", "4e", 0, 0, 0.3418], ["Ag", "2a", 0, 0, 0], ["F", "4f", 0.3101, 0.3101, 0], ["F", "8j", 0.3105, 0.3105, 0.337]], "relaxed_in": "r²SCAN", "starting_structure": "a calculated one from the Materials Project"}, "ground_state": {"method": "r²SCAN", "program": "our DFT code", "energy_above_hull_meV_per_atom": 0, "magnetic_order": "antiferromagnetic"}, "notes_on_the_results": {"notes": ["The remaining notes are on the crystal's structure and ground state.", "Without a U, the gap in r²SCAN of a compound with moments on an open d shell can be several times too narrow."]}, "run_times": {"this_property": ["Our DFT code, r²SCAN single point with Bader charges (36 atoms, 108 k-points, spin-polarised): 51 s on 16 vCPUs (AMD EPYC)."]}}